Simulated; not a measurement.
{"formula": "K2NaInP2", "space_group": "Ibam", "property": "spin–orbit splittings at the band edges", "method": {"name": "r²SCAN with spin–orbit coupling", "program": "dft", "known_error": "In our tests on 11 semiconductors with no atom heavier than tellurium, r²SCAN's split-off energies were typically 5% under the measured ones (in Carrier and Wei, arXiv:cond-mat/0403409), while its gaps are usually too narrow, and its spin splittings have had only one test against measurement (Sakano et al., arXiv:1205.3005)."}, "notes": ["The bands, and so the gap, were made self-consistent with spin–orbit coupling, with no atom moved.", "The crystal has an inversion, which with time reversal keeps every level twofold, so no band's spins are split.", "Coordinates of k are in the reciprocal axes of the conventional cell.", "The remaining notes are on the crystal's structure and ground state.", "The gap in r²SCAN+rVV10 is typically 20 to 30% too narrow, by our tests."], "values": {"r²SCAN_gap_without_the_coupling_eV": 1.65, "r²SCAN_gap_with_the_coupling_eV": 1.65, "valence_top_at": "near k = (0, 0.79, 0)", "conduction_bottom_at": "Γ", "valence_spin_splitting_meV": 0, "valence_spin_splitting_coefficient_α_eV_Å": 0, "conduction_spin_splitting_meV": 0, "conduction_spin_splitting_coefficient_α_eV_Å": 0}, "structure": {"cell": {"a": 6.591, "b": 14.84, "c": 6.591}, "sites": [["K", "8j", 0.2369, 0.1765, 0], ["Na", "4a", 0, 0, 0.25], ["In", "4b", 0.5, 0, 0.25], ["P", "8j", 0.2167, 0.4004, 0]], "relaxed_in": "r²SCAN+rVV10", "starting_structure": "a measured one from the Crystallography Open Database"}, "ground_state": {"method": "r²SCAN+rVV10", "program": "dft", "energy_above_hull_meV_per_atom": 0, "magnetic_order": "none"}, "notes_on_the_results": {"notes": ["Without the coupling, neither edge is a threefold level that lies clear of the other bands, so no split-off energy is given."]}, "run_times": {"this_property": ["r²SCAN single point, 2 runs (12 atoms): 7 s (32 k-points) and 11 s (128 k-points) on 4 vCPUs (AMD EPYC).", "r²SCAN single point with band energies (12 atoms, 32 k-points, bands at 60 k-points): 9 s on 16 vCPUs (AMD EPYC).", "r²SCAN single point with band energies (12 atoms, 32 k-points, bands at 8 k-points): 8 s on 4 vCPUs (AMD EPYC).", "r²SCAN+SOC single point with band energies (12 atoms, 32 k-points, with a search for the band edges over many further k-points): 12 s on 16 vCPUs (AMD EPYC).", "Together these used 7.3 vCPU-minutes."]}}